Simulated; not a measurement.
{"formula": "K2Cu2NpTe4", "space_group": "C2/m", "property": "band gap", "method": {"name": "HSE06, without phonons or spin–orbit coupling", "program": "dft", "known_error": "We have no test on such magnets, and in our tests on four magnetic dioxides of actinides HSE06 missed the measured gap by 0.3 eV on average."}, "notes": ["Whether the gap is direct is judged in the zone of the magnetic cell, which is twice as large as the crystal's primitive cell and folds its bands.", "Spin–orbit coupling, which is left out, splits a partly filled f shell, and may change this gap markedly.", "The remaining notes are on the crystal's structure and ground state.", "A partly filled 5f shell has several states in r²SCAN, and a calculation can end in one that is up to 0.1 eV per atom above the lowest, with another gap and another ranking of the magnetic orders.", "The ground state's moments on neptunium are the spins alone, without the orbital moments that spin–orbit coupling brings. The real moments on neptunium, and their order, may be quite different, or they may vanish.", "r²SCAN+rVV10 can choose the wrong magnetic order, or give one to a crystal that really has none."], "caution": "The crystal's structure or ground state is in some doubt; see the notes after the results.", "structure": {"cell": {"a": 15.731, "b": 4.316, "c": 8.35, "beta": 109.86}, "sites": [["K", "4i", 0.1346, 0, 0.5599], ["Cu", "4i", 0.3161, 0, 0.0082], ["Np", "2a", 0, 0, 0], ["Te", "4i", 0.2029, 0, 0.1842], ["Te", "4i", 0.4775, 0, 0.2426]], "relaxed_in": "r²SCAN+rVV10", "starting_structure": "a calculated one from the Alexandria database"}, "values": {"band_gap_eV": 0.58, "gap_type": "indirect", "least_direct_gap_eV": 0.76, "band_gap_with_spin_orbit_eV": null}, "ground_state": {"method": "r²SCAN+rVV10", "program": "dft", "energy_above_hull_meV_per_atom": 0, "band_gap_eV": 0.23, "band_gap_with_spin_orbit_eV": 0.2, "magnetic_order": "antiferromagnetic"}, "notes_on_the_results": {"notes": ["HSE06 with spin–orbit coupling isn't set up here for magnets. The change that the coupling makes in r²SCAN+rVV10 would leave a gap of 0.55 eV, but what it does to this partly filled shell there needn't hold in HSE06.", "The remaining notes are on the crystal's structure and ground state.", "Against the structure on which the magnetic orders were first compared, the lowest one's relaxation strains the crystal by up to 1.3% and shifts atoms by up to 0.05 Å.", "The ground state's band edges weren't searched for again with spin–orbit coupling, so its gap with that may be too wide."]}, "run_times": {"this_property": ["HSE06 single point with band energies, 5 runs (18 atoms, 18 k-points, spin-polarised): from 13 min (bands at 15 k-points) to 1.8 h (bands at 7 k-points) on 32 vCPUs, summing to 3.3 h.", "PBEsol+U single point, 2 runs (18 atoms, 8 k-points, spin-polarised): 2.6 to 9.4 min each on 4 vCPUs (Intel Xeon).", "PBEsol+U search for the lowest filling of the orbitals (18 atoms, 8 k-points, spin-polarised, light settings): 15 min on 4 vCPUs (Intel Xeon).", "Together these used 107 vCPU-hours."]}}